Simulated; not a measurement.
{"formula": "LaAgTiO4", "space_group": "P4/nmm", "property": "electric field gradients and quadrupole couplings", "method": {"name": "r²SCAN", "program": "dft", "known_error": "In our tests on 74 crystals, 83 quadrupole couplings of various elements lay typically 10% from the measured ones, and within 25% four times in five, though small ones can be far off."}, "notes": ["The gradients are for atoms at rest. Vzz is the tensor's principal value of largest size. A coupling is the size of eQVzz/h, for the isotope's tabulated quadrupole moment Q (Stone, IAEA, INDC(NDS)-0833, 2021). A site's number counts its element's sites in the structure's order.", "The remaining notes are on the crystal's structure and ground state.", "r²SCAN puts Cu's and Ag's filled d levels too high, so such a compound's gap is typically 0.8 to 1.5 eV too narrow, and can close."], "caution": "Some of these results are doubtful; see the notes after them.", "structure": {"origin_choice": 2, "cell": {"a": 3.717, "c": 13.533}, "sites": [["Ag", "2c", 0.25, 0.25, 0.0758], ["La", "2c", 0.25, 0.25, 0.3923], ["Ti", "2c", 0.25, 0.25, 0.7738], ["O", "2c", 0.25, 0.25, 0.5692], ["O", "2c", 0.25, 0.25, 0.9045], ["O", "4f", 0.75, 0.25, 0.265]], "relaxed_in": "r²SCAN", "starting_structure": "a measured one from the Crystallography Open Database"}, "values": {"sites": {"Ag": {"Vzz_1e21_V_per_m2": -1.59, "asymmetry": 0.0}, "La": {"Vzz_1e21_V_per_m2": -13.0, "asymmetry": 0.0, "Vzz_axis": "along c (towards a neighbouring O)", "isotope": "139La", "quadrupole_coupling_size_MHz": 64.6, "highest_NQR_line_MHz": 13.9}, "Ti": {"Vzz_1e21_V_per_m2": 2.95, "asymmetry": 0.0, "isotope": "49Ti", "quadrupole_coupling_size_MHz": 17.6, "highest_NQR_line_MHz": 3.78}, "O1": {"Vzz_1e21_V_per_m2": -1.66, "asymmetry": 0.0, "isotope": "17O", "quadrupole_coupling_size_MHz": 1.03, "highest_NQR_line_MHz": 0.308}, "O2": {"Vzz_1e21_V_per_m2": -0.81, "asymmetry": 0.0, "isotope": "17O", "quadrupole_coupling_size_MHz": 0.502, "highest_NQR_line_MHz": 0.151}, "O3": {"Vzz_1e21_V_per_m2": -2.4, "asymmetry": 0.97, "isotope": "17O", "quadrupole_coupling_size_MHz": 1.49, "highest_NQR_line_MHz": 0.395}}}, "ground_state": {"method": "r²SCAN", "program": "dft", "energy_above_hull_meV_per_atom": 83, "magnetic_order": "none"}, "notes_on_the_results": {"notes": ["Where the asymmetry is near 1, Vzz's sign and axis say little."]}, "run_times": {"this_property": ["r²SCAN single point with electric field gradients (14 atoms, 196 k-points): 6 s on 4 vCPUs (AMD EPYC)."]}}